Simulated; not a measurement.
{"formula": "Ba3AuIn3Ge2", "space_group": "P-62m", "property": "Bader charges", "method": {"name": "r²SCAN, with Bader's analysis of the density", "program": "our DFT code", "known_error": "In our tests on over 100 crystals, our DFT code's and VASP's mean charges of an element differed by 0.01 e in the median, and by about 0.3 e at most, in perchlorates, where our DFT code's match a calculation with all the electrons."}, "notes": ["A Bader charge is not an oxidation state: in a salt it's usually smaller, and in an alloy it also counts how the atoms share the space.", "Our own script averages the atoms' charges, and gives any maximum of the density on a bond between two like atoms of a non-metal or metalloid to those atoms.", "Electrons between the atoms, as in an electride, count as an atom's unless the density has a maximum there.", "The values leave out spin–orbit coupling."], "structure": {"cell": {"a": 7.885, "c": 4.893}, "sites": [["Ba", "3f", 0.418, 0, 0], ["Au", "1a", 0, 0, 0], ["In", "3g", 0.761, 0, 0.5], ["Ge", "2d", "1/3", "2/3", 0.5]], "relaxed_in": "r²SCAN", "starting_structure": "a calculated one from the Alexandria database"}, "values": {"mean_charges_e": {"Ba": 1.2, "Au": -1.17, "In": 0.0, "Ge": -1.21}, "mean_basin_volumes_Å3": {"Ba": 27.5, "Au": 30.7, "In": 28.1, "Ge": 33.0}}, "ground_state": {"method": "r²SCAN", "program": "our DFT code", "energy_above_hull_meV_per_atom": 95, "magnetic_order": "none"}, "run_times": {"this_property": ["Our DFT code, r²SCAN single point with Bader charges (9 atoms, 490 k-points): 39 s on 4 vCPUs (AMD EPYC)."]}}